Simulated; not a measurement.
{"formula": "KAgHgSe2", "space_group": "C2/m", "property": "orbital make-up of the electronic states", "method": {"name": "r²SCAN+rVV10, with Löwdin's projections of the states", "program": "our DFT code", "known_error": "In our tests on 61 crystals, our DFT code and VASP agreed within 0.05 eV on a centre and 1 point on a share nine times in ten, but another choice of orbitals often changes a share by 10 to 60% of itself, and typically moves a centre by 0.1 eV, or by 0.3 for an early metal's d and 0.7 for a metal's p."}, "notes": ["Our DFT code projects the states on free atoms' orbitals, made orthogonal by Löwdin's method, and our own script averages over energy, so counts and shares are approximate.", "A shell's centre is the mean energy of the middle 80% of its filled states, over all its element's atoms, and its marks are the means around their 10% and 90% points. Its count includes its share of the bonds, so a formally empty shell has one too.", "Energies are from the valence-band top, and states are counted down to −12 eV, or −17 for K 3p, Hg 5d and Se 4p. A shell may have gaps between its marks, so its centre is a mean and needn't be a level. Weight in a distant band can pull a mark far out, and the centre too.", "The shares of the highest filled and the lowest empty state are means over any states that are degenerate with them. Those within 0.3 eV can differ, since a flatter band nearby can outweigh that state.", "These states are calculated without spin–orbit coupling, which would split Hg 5d and Se 4p.", "The remaining notes are on the crystal's structure and ground state.", "r²SCAN+rVV10 puts Cu's and Ag's filled d levels too high, so such a compound's gap is typically 0.6 to 1.1 eV too narrow, and can close."], "caution": "Some of these results are doubtful; see the notes after them.", "structure": {"cell": {"a": 15.399, "b": 4.31, "c": 8.432, "beta": 99.15}, "sites": [["K", "4i", 0.2371, 0, 0.2316], ["Ag", "4i", 0.0971, 0, 0.5639], ["Hg", "4i", 0.4814, 0, 0.2169], ["Se", "4i", 0.1126, 0, 0.8826], ["Se", "4i", 0.3717, 0, 0.5945]], "relaxed_in": "r²SCAN+rVV10", "starting_structure": "a calculated one from the Alexandria database"}, "values": {"filled_shells": {"K 3p": {"electrons_per_atom": 6.0, "centre_eV": -13.98, "lower_mark_eV": -14.1, "upper_mark_eV": -13.6}, "Ag 4d": {"electrons_per_atom": 9.8, "centre_eV": -3.87, "lower_mark_eV": -4.6, "upper_mark_eV": -2.2}, "Hg 5d": {"electrons_per_atom": 9.9, "centre_eV": -7.07, "lower_mark_eV": -7.4, "upper_mark_eV": -6.2}, "Se 4p": {"electrons_per_atom": 5.0, "centre_eV": -2.46, "lower_mark_eV": -5.4, "upper_mark_eV": -1.0}}, "shares_within_0.3_eV_of_the_valence_band_top_percent": {"Se 4p": 76, "Ag 4d": 16, "Hg 5d": 4, "the rest": 4}, "shares_within_0.3_eV_of_the_conduction_band_bottom_percent": {"Se 4p": 33, "Ag 4d": 3, "Hg 5d": 2, "the rest": 63}, "shares_of_the_highest_filled_state_percent": {"Se 4p": 78, "Ag 4d": 16, "Hg 5d": 4, "the rest": 2}, "shares_of_the_lowest_empty_state_percent": {"Se 4p": 25, "Ag 4d": 3, "Hg 5d": 2, "the rest": 69}}, "ground_state": {"method": "r²SCAN+rVV10", "program": "our DFT code", "energy_above_hull_meV_per_atom": 37, "magnetic_order": "none"}, "notes_on_the_results": {"notes": ["The highest energy at which K 3p holds most of the states is −13.86 eV, and the next band begins 0.40 eV above that.", "The rest of the states lies in shells that aren't named, such as most elements' outer s, or in no orbital, as between the atoms. At the conduction-band bottom it is so large that the named shells are a poor description. Most metals' empty p shells aren't projected on, so their neighbours' counts and shares take in part of that weight.", "The remaining notes are on the crystal's structure and ground state.", "The crystal's relaxation moved far from the starting structure."]}, "run_times": {"this_property": ["Our DFT code, r²SCAN+rVV10 single point with density of states (10 atoms, 196 k-points, 1,372-point k-mesh for the density of states): 59 s on 16 vCPUs (Intel Xeon)."]}}